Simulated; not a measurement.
{"formula": "SmB2C2", "space_group": "P4/mbm", "property": "orbital make-up of the electronic states", "method": {"name": "r²SCAN, with Löwdin's projections of the states", "program": "our DFT code", "known_error": "In our tests on 61 crystals, our DFT code and VASP agreed within 0.05 eV on a centre and 1 point on a share nine times in ten, but another choice of orbitals often changes a share by 10 to 60% of itself, and typically moves a centre by 0.1 eV, or by 0.3 for an early metal's d and 0.7 for a metal's p."}, "notes": ["Our DFT code projects the states on free atoms' orbitals, made orthogonal by Löwdin's method, and our own script averages over energy, so counts and shares are approximate.", "A shell's centre is the mean energy of the middle 80% of its filled states, over all its element's atoms, and its marks are the means around their 10% and 90% points. Its count includes its share of the bonds, so a formally empty shell has one too.", "Energies are from the Fermi level, and states are counted down to −17 eV. A shell may have gaps between its marks, so its centre is a mean and needn't be a level. Weight in a distant band can pull a mark far out, and the centre too.", "Densities of states are of both spins, and are converged to about 5%, except beside narrow peaks and in dips. Those at the Fermi level are averaged over about 0.1 eV, so beside a steep edge they take in its tail.", "The rest of the states lies in shells that aren't named, such as most elements' outer s, or in no orbital, as between the atoms. Most metals' empty p shells aren't projected on, so their neighbours' counts and shares take in part of that weight.", "The d shell of Sm is wide enough to take in part of the neighbours' states, so its weight in the filled states and at the Fermi level can be too high.", "The remaining notes are on the crystal's structure and ground state.", "Sm is calculated as trivalent, with its 4f electrons held in the core, so their moment and levels are left out. Its PAW file is pslibrary's, regenerated with an added f projector that was set by agreement with VASP."], "values": {"filled_shells": {"Sm 5d": {"electrons_per_atom": 1.8, "centre_eV": -4.35, "lower_mark_eV": null, "upper_mark_eV": -0.5}, "B 2p": {"electrons_per_atom": 2.2, "centre_eV": null, "lower_mark_eV": null, "upper_mark_eV": -2.4}, "C 2p": {"electrons_per_atom": 3.4, "centre_eV": -5.33, "lower_mark_eV": -9.9, "upper_mark_eV": -2.5}}, "states_at_the_fermi_level_per_eV_per_atom": 0.18, "mean_states_per_eV_per_atom_in_ranges_from_the_fermi_level": {"−1.5 to 0 eV": 0.1, "−0.3 to 0 eV": 0.16, "0 to 0.3 eV": 0.19, "0 to 1.5 eV": 0.16}, "shares_at_the_fermi_level_percent": {"Sm 5d": 58, "B 2p": 22, "C 2p": 14, "the rest": 6}, "states_at_the_fermi_level_per_eV_per_atom_of_its_element": {"Sm 5d": 0.53, "B 2p": 0.1, "C 2p": 0.065}}, "structure": {"cell": {"a": 5.364, "c": 3.72}, "sites": [["Sm", "2a", 0, 0, 0], ["B", "4h", 0.1373, 0.6373, 0.5], ["C", "4h", 0.3387, 0.8387, 0.5]], "relaxed_in": "r²SCAN", "starting_structure": "a calculated one from the Materials Project"}, "ground_state": {"method": "r²SCAN", "program": "our DFT code", "energy_above_hull_meV_per_atom": 0, "magnetic_order_without_4f_moments": "none"}, "notes_on_the_results": {"notes": ["Part of B 2p lies far down, among the s bands, which pull its lower mark down to −14.0 eV, and can pull its centre too, which comes out at −6.95 eV, so neither is given as a value.", "Part of Sm 5d lies far down, among the s bands, which pull its lower mark down to −12.4 eV, so that isn't given as a value.", "Within 1.5 eV of the Fermi level the density of states, per eV and atom and averaged over about 0.1 eV, is highest (0.20) at +0.60 eV. It stays above half of that from −0.83 to +0.88 eV. Within 1.5 eV of the Fermi level it is lowest (0.058) at −1.45 eV."]}, "run_times": {"this_property": ["Our DFT code, r²SCAN single point with density of states (10 atoms, 490 k-points, 2,592-point k-mesh for the density of states): 10 s on 16 vCPUs (AMD EPYC)."]}}